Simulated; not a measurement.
{"formula": "MnGeO3", "space_group": "Pbca", "property": "the elastic constants, and the bulk, shear and Young's moduli, in HSE06", "method": {"name": "small strains in HSE06, starting from the crystal as relaxed in HSE06", "program": "dft", "run_in": "HSE06", "as_run": ["The DFT code strained the relaxed crystal in HSE06. Its stresses aren't corrected for its coarse k-mesh, since we make no such correction for a magnetic insulator."], "in_general": "The crystal is relaxed in HSE06, with D3 dispersion if its ground state is in HSE06+D3 or has layers, chains or molecules, and strained slightly along each independent direction, in its magnetic order. Each cell's atoms are relaxed on a coarse k-mesh, and r²SCAN's change of stress on a fine one corrects for that, except in magnetic, correlated or nearly gapless insulators. The moduli are Hill's means at 0 K. The DFT code relaxes the crystal and each strained cell's atoms, and gives the stresses. Our own scripts combine them and fit the constants."}, "notes": ["The DFT code strained the relaxed crystal in HSE06. Its stresses aren't corrected for its coarse k-mesh, since we make no such correction for a magnetic insulator."], "values": {"bulk_modulus_in_HSE06_in_GPa": 87, "shear_modulus_in_HSE06_in_GPa": 44, "Young's_modulus_in_HSE06_in_GPa": 112}, "structure": {"cell": {"a": 5.491, "b": 19.317, "c": 9.329}, "sites": [["Mn", "8c", 0.1345, 0.1235, 0.1517], ["Mn", "8c", 0.1431, 0.1229, 0.512], ["Ge", "8c", 0.0451, 0.7288, 0.6584], ["Ge", "8c", 0.2039, 0.0271, 0.8365], ["O", "8c", 0.0317, 0.6815, 0.1612], ["O", "8c", 0.0514, 0.6891, 0.4932], ["O", "8c", 0.1062, 0.5539, 0.6896], ["O", "8c", 0.1807, 0.5688, 0.9841], ["O", "8c", 0.1723, 0.1943, 0.7221], ["O", "8c", 0.2006, 0.5631, 0.3393]], "relaxed_in": "HSE06", "starting_structure": "a calculated one from the Materials Project"}, "notes_on_the_results": {"notes": ["Elastic constants in GPa (atoms relaxed under strains of about 1%, x along a and y in the plane of a and b): C₁₁ = 152, C₁₂ = 62.6, C₁₃ = 48.6, C₂₂ = 162, C₂₃ = 69.4, C₃₃ = 117, C₄₄ = 46.1, C₅₅ = 46.1, C₆₆ = 45.0.", "A polycrystal, by Hill's mean: bulk modulus 86.7 GPa, shear modulus 43.7 GPa, Young's modulus 112 GPa, Poisson's ratio 0.28."]}, "run_times": {"this_calculation": ["HSE06 relaxation in a fixed cell for the elastic constants, 7 runs (80 atoms, 4 k-points, spin-polarised): from 2.8 min (6 steps) to 11 min (5 steps) on 32 vCPUs, summing to 38 min."]}}